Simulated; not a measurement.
{"reaction": "NiCl2(SMe2) → NiCl2 + Me2S", "what": "Loss of SMe2 from dichloro(dimethyl sulfide)nickel as a neutral molecule, in the gas", "ligands": {"SMe2": "dimethyl sulfide"}, "about": "Each species is calculated as one uncharged molecule in vacuum, in its lowest form found, whatever its form in a real solid, liquid or vapour. Molecules are chosen to fill series, and some have never been made.", "series": ["Loss of SMe2 from MCl2(SMe2) as a neutral molecule, in the gas", "Loss of L from NiCl2L as a neutral molecule, in the gas"], "method": {"program": "The DFT code, in Gaussian basis sets, with all electrons and scalar relativity (X2C).", "structures": "Shapes, conformers and spins were searched with the learned potential OrbMol-v2. The lowest few of each spin were then relaxed in PBE0-D3(BJ), which also gave the harmonic vibrations. That used x2c-TZVPPall on C and H, and the energies' basis on other atoms.", "energies": "Single points on those structures, each with a search for lower electronic states, in x2c-TZVPPall (quadruple zeta from K on) with added diffuse functions, and with no counterpoise correction. Open shells are unrestricted, and so is a singlet where that lowers it. Each species has the spin that is lowest in ωB97M-V, which is the main method. ωB97M(2) is a double hybrid. Its second-order term can fail badly for a partly filled d shell, above all in the first row.", "CCSD(T)": "On restricted Hartree–Fock orbitals, in x2c-TZVPPall, plus MP2's change on going to x2c-QZVPPall with added diffuse functions. Hf to Hg instead have cc-pwCVTZ-PP and cc-pwCVQZ-PP, with core potentials. The valence is correlated, with any shells just under it, and the rest is frozen. It isn't extrapolated to a complete basis. Where CCSD(T)'s reference wasn't Hartree–Fock's lowest determinant, both runs of MP2 kept that reference, by maximum overlap. ", "thermal_terms": "An ideal gas at 1 bar, of rigid rotors with PBE0-D3(BJ)'s unscaled harmonic vibrations. The entropy of modes under about 100 cm⁻¹ is damped by Grimme's formula. Only one conformer counts, so entropies and free energies of floppy molecules are rough. All the methods share these terms, and the spin–orbit shift.", "charges_and_bond_orders": "Intrinsic charges and spin populations come from the DFT code's own form of intrinsic atomic orbitals, and bond orders are Wiberg–Mayer indices in similar orbitals.", "spin_orbit_coupling": "Only degenerate radicals' first-order lowering is counted, from their PBE0 orbitals, or for a free atom from the DFT code's built-in PBE atom."}, "check_against_measurements": "On 25 measured binding enthalpies of neutral ligands (mostly CO on transition metals, and amines and ethers on group 13), ωB97M-V is off by a mean of 13 kJ/mol (12%), and misses the marks that were set beforehand. Its changes between like molecules are 52% off, and 23 of the 27 clear ones have the right sign. The other methods' mean errors are PBE0-D3(BJ) 14% (a miss), r²SCAN-D4 17% (a miss), ωB97M(2) 27% (a miss), CCSD(T) 9.9% on 18. CCSD(T)'s leaves out 2 cases with a free Cu atom or opposed spins, withheld by a rule made after this check showed that such values can be far off.", "check_of_the_search": "Of 139 random reactions that were searched again, with 2.5 times the effort and other random starts, 0 of 263 species and 2 of 32 saddles came out over 4 kJ/mol lower. The largest fall in a barrier was 41 kJ/mol (13%). The reaction enthalpies moved by a mean of 0.1 kJ/mol (0.04%). That leaves out 1 whose repeat hadn't ended.", "doubts": ["Some of these results are doubtful; see the notes after them."], "products_less_reactants": {"enthalpy_at_298_K_kJ_per_mol": {"ωB97M-V": 105.1, "PBE0-D3(BJ)": 111.0, "r²SCAN-D4": 114.0, "ωB97M(2)": 111.8, "CCSD(T)": 105.8}, "agreement": "The 5 values agree on its sign. They span 9 kJ/mol, or 9% of ωB97M-V's.", "its_parts_kJ_per_mol": {"ωB97M-V electronic energy": 110.2, "spin–orbit shift": -0.2, "PBE0-D3(BJ) zero-point energy": -4.8, "heating to 298 K": -0.2}, "PBE0-D3(BJ)_entropy_at_298_K_J_per_mol_K": 132, "ωB97M-V_Gibbs_energy_at_1_bar_kJ_per_mol": {"298 K": 66, "500 K": 38, "700 K": 11}, "D3(BJ)_dispersion's_part_of_PBE0's_value_kJ_per_mol": 16.1}, "the_broken_bond_in_PBE0-D3(BJ)": {"ligand": "SMe2", "distances_Å": {"Ni–S": 2.313}, "bond_order": 0.39, "relaxed_force_constant_N_per_m": 90, "ligand's_intrinsic_charge_e": 0.22, "ligand's_Bader_charge_e": 0.22, "electronic_energy_to_part_the_unrelaxed_fragments_kJ_per_mol": 133, "their_relaxation_afterwards_kJ_per_mol": {"the rest": -15, "the ligand": -2}}, "ceilings_on_the_rate": {"method": "A rough ceiling, as no path was searched: the equilibrium constant, times the rate at which the two products would rejoin if every collision of hard spheres 5 Å across did so, and at most kT/h. A barrier to rejoining, a change of spin or the need to line up makes the real rate lower, perhaps by powers of ten. It's the forward rate alone, in the high-pressure limit, so a small molecule at a reactor's pressure can be far slower, and a surface far faster. The rates aren't checked against measurements, and an error of 10 kJ/mol changes one 8-fold at 300 °C. The methods share their entropies, whose error can be tenfold too, and isn't in the spread.", "200 °C": {"log10_of_the_rate_per_s": {"ωB97M-V": 5.2, "PBE0-D3(BJ)": 4.5, "r²SCAN-D4": 4.2, "ωB97M(2)": 4.4, "CCSD(T)": 5.1}, "spread_across_methods_in_powers_of_ten": 1.0, "in_ωB97M-V": {"set_by": "the products' parting", "ΔH_kJ_per_mol": 103, "log10_of_the_prefactor_of_exp(−ΔH/RT)_per_s": 16.6}}, "300 °C": {"log10_of_the_rate_per_s": {"ωB97M-V": 7.2, "PBE0-D3(BJ)": 6.6, "r²SCAN-D4": 6.4, "ωB97M(2)": 6.6, "CCSD(T)": 7.1}, "spread_across_methods_in_powers_of_ten": 0.8, "in_ωB97M-V": {"set_by": "the products' parting", "ΔH_kJ_per_mol": 102, "log10_of_the_prefactor_of_exp(−ΔH/RT)_per_s": 16.5}}, "400 °C": {"log10_of_the_rate_per_s": {"ωB97M-V": 8.6, "PBE0-D3(BJ)": 8.1, "r²SCAN-D4": 7.9, "ωB97M(2)": 8.1, "CCSD(T)": 8.5}, "spread_across_methods_in_powers_of_ten": 0.7, "in_ωB97M-V": {"set_by": "the products' parting", "ΔH_kJ_per_mol": 101, "log10_of_the_prefactor_of_exp(−ΔH/RT)_per_s": 16.4}}}, "species": [{"species": "NiCl2(SMe2)", "name": "dichloro(dimethyl sulfide)nickel", "formula": "C2H6Cl2NiS", "spin": "triplet", "⟨S²⟩_in_ωB97M-V": 2.007, "spins_tried": ["singlet", "triplet"], "electronic_energies_of_other_low_spins_over_this_one_kJ_per_mol": {"broken-symmetry singlet (a mixture of spins, with ⟨S²⟩ = 0.77 in ωB97M-V)": {"ωB97M-V": 44.6, "PBE0-D3(BJ)": 38.8, "r²SCAN-D4": 33.5, "ωB97M(2)": 17.1}}, "starts_relaxed": {"by the learned potential": 82, "by DFT, until clearly higher": 2}, "in_PBE0-D3(BJ)": {"bonds_to_the_centre": [{"ligand": "Cl", "count": 2, "distances_Å": {"Ni–Cl": 2.123}, "bond_order": 0.56, "relaxed_force_constant_N_per_m": 204, "ligand's_intrinsic_charge_e": -0.65}, {"ligand": "SMe2", "count": 1, "distances_Å": {"Ni–S": 2.313}, "bond_order": 0.39, "relaxed_force_constant_N_per_m": 90, "ligand's_intrinsic_charge_e": 0.22}], "angles_degrees": {"Cl–Ni–Cl": [155], "Cl–Ni–S": [103]}, "centre's_charge_e": {"intrinsic": 1.08, "Bader": 1.01}, "centre's_intrinsic_spin_population": 1.63, "dipole_moment_D": 5.73, "highest_filled_level_eV": -7.52, "orbital_gap_eV": 4.23, "zero_point_energy_kJ_per_mol": 209.9, "entropy_at_298_K_J_per_mol_K": 435, "strongest_harmonic_infrared_bands_[cm⁻¹,km/mol]": [[120, 13], [451, 105], [1059, 16], [1458, 42], [3069, 14]], "atoms_Å": "Ni 0.000 0.000 0.000; Cl -1.297 -1.630 -0.412; Cl 0.699 1.995 -0.199; C 3.163 -0.192 0.861; S 1.618 -0.971 1.338; C 1.842 -2.626 0.678; H 3.084 0.857 1.135; H 3.317 -0.269 -0.214; H 3.981 -0.665 1.403; H 0.903 -3.154 0.832; H 2.060 -2.588 -0.388; H 2.647 -3.119 1.221"}}, {"species": "NiCl2", "name": "nickel dichloride", "formula": "Cl2Ni", "spin": "triplet", "⟨S²⟩_in_ωB97M-V": 2.007, "spins_tried": ["singlet", "triplet"], "electronic_energies_of_other_low_spins_over_this_one_kJ_per_mol": {"broken-symmetry singlet (a mixture of spins, with ⟨S²⟩ = 1.00 in ωB97M-V)": {"ωB97M-V": 66.2, "PBE0-D3(BJ)": 56.2, "r²SCAN-D4": 55.9, "ωB97M(2)": 49.9}}, "starts_relaxed": {"by the learned potential": 14, "by DFT, until clearly higher": 7}, "in_PBE0-D3(BJ)": {"bonds_to_the_centre": [{"ligand": "Cl", "count": 2, "distances_Å": {"Ni–Cl": 2.054}, "bond_order": 0.73, "relaxed_force_constant_N_per_m": 266, "ligand's_intrinsic_charge_e": -0.55}], "angles_degrees": {"Cl–Ni–Cl": [180]}, "centre's_charge_e": {"intrinsic": 1.11, "Bader": 1.05}, "centre's_intrinsic_spin_population": 1.67, "dipole_moment_D": 0.0, "highest_filled_level_eV": -9.29, "orbital_gap_eV": 4.77, "zero_point_energy_kJ_per_mol": 6.3, "entropy_at_298_K_J_per_mol_K": 284, "strongest_harmonic_infrared_bands_[cm⁻¹,km/mol]": [[526, 133]], "atoms_Å": "Ni 0.000 0.000 0.000; Cl -1.714 0.454 1.037; Cl 1.713 -0.454 -1.037"}}, {"species": "Me2S", "name": "dimethyl sulfide", "formula": "C2H6S", "smiles": "CSC", "spin": "singlet"}], "notes_on_the_results": {"doubts": ["The DFT code warned of NiCl2 in CCSD(T) (reference not lowest), so that method's value is less sure."]}, "run_times": ["search over shapes, conformers and spins, with the learned potential OrbMol-v2, 3 runs (3 to 12 atoms): 14 to 145 s each on 4 vCPUs (AMD EPYC).", "PBE0-D3(BJ) relaxations and vibrations, in the DFT code (12 atoms): 1,074 s on 8 vCPUs (Intel Xeon).", "single points in four functionals, with PBE0's charges and bond orders, in the DFT code, 2 runs (12 atoms): 219 to 276 s each on 8 vCPUs (AMD EPYC).", "PBE0-D3(BJ) relaxations and vibrations, in the DFT code, 2 runs (3 to 9 atoms): 12 to 970 s each on 4 vCPUs (AMD EPYC).", "single points in four functionals, with PBE0's charges and bond orders, in the DFT code, 3 runs (3 to 9 atoms): 29 to 148 s each on 4 vCPUs (AMD EPYC).", "CCSD(T) in a triple-zeta basis, and MP2 in a quadruple-zeta one, in the DFT code (12 atoms): 1,269 s on 16 vCPUs (AMD EPYC).", "CCSD(T) in a triple-zeta basis, and MP2 in a quadruple-zeta one, in the DFT code, 2 runs (3 atoms): 91 to 153 s each on 4 vCPUs (AMD EPYC, Intel Xeon).", "CCSD(T) in a triple-zeta basis, and MP2 in a quadruple-zeta one, in the DFT code (9 atoms): 10 s on 8 vCPUs (AMD EPYC).", "PBE0-D3(BJ) single points of the two unrelaxed fragments, in the DFT code (3 atoms): 20 s on 4 vCPUs (AMD EPYC)."]}